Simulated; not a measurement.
{"formula": "K2BaCu(NO2)6", "space_group": "Fmmm", "property": "orbital make-up of the electronic states", "method": {"name": "r²SCAN+U (U = 3 eV on Cu), with Löwdin's projections of the states", "program": "our DFT code", "known_error": "In our tests on eleven compounds of Cr to Ni, VASP's U, which acts on other orbitals than our DFT code's, gave the d states 1 to 9 points more of the valence edge, in one made the lowest empty state another band's, and moved the d states' centre up by up to 0.4 eV and the anion's p down by up to 0.6 in the five where those were compared, while another choice of orbitals often changes a share by 10 to 60% of itself."}, "notes": ["Our DFT code projects the states on free atoms' orbitals, made orthogonal by Löwdin's method, and our own script averages over energy, so counts and shares are approximate.", "A shell's centre is the mean energy of the middle 80% of its filled states, over all its element's atoms, and its marks are the means around their 10% and 90% points. Its count includes its share of the bonds, so a formally empty shell has one too.", "What a shell has below the lowest energy that is counted, as in the 2s bands of N, O and F, is left out, so its count can be short.", "Energies are from the valence-band top, and states are counted down to −12 eV, or −17 for K 3p and Ba 5p. A shell may have gaps between its marks, so its centre is a mean and needn't be a level. Weight in a distant band can pull a mark far out, and the centre too.", "The U lowers the filled states of the shell that it acts on and raises the empty ones, so these figures depend on its size.", "The shares of the highest filled and the lowest empty state are means over any states that are degenerate with them. Those within 0.3 eV can differ, since a flatter band nearby can outweigh that state.", "The rest of the states lies in shells that aren't named, such as most elements' outer s, or in no orbital, as between the atoms. Most metals' empty p shells aren't projected on, so their neighbours' counts and shares take in part of that weight.", "The empty d shell of Ba is projected on for the shares, and not for the counts.", "The d shell of Ba is wide enough to take in part of the neighbours' states, so its weight in the filled states can be too high.", "These states are calculated without spin–orbit coupling, which would split Ba 5p.", "The remaining notes are on the crystal's structure and ground state.", "In our tests on ten oxides and oxychlorides of divalent Cu, the gap in r²SCAN with a U missed measured ones by 0.4 eV on average, and was from 1.0 too narrow to 0.4 too wide.", "r²SCAN+U can choose the wrong magnetic order, or give one to a crystal that really has none."], "caution": "The crystal's structure or ground state is in some doubt; see the notes after the results.", "values": {"filled_shells": {"K 3p": {"electrons_per_atom": 6.0, "centre_eV": -13.44, "lower_mark_eV": -13.5, "upper_mark_eV": -13.4}, "Ba 5p": {"electrons_per_atom": 6.0, "centre_eV": -11.35, "lower_mark_eV": -12.5, "upper_mark_eV": -9.8}, "Cu 3d": {"electrons_per_atom": 9.3, "centre_eV": -3.96, "lower_mark_eV": -5.8, "upper_mark_eV": -2.5}, "N 2p": {"electrons_per_atom": 2.5, "centre_eV": -7.61, "lower_mark_eV": -8.8, "upper_mark_eV": -3.2}, "O 2p": {"electrons_per_atom": 4.4, "centre_eV": -4.62, "lower_mark_eV": -8.7, "upper_mark_eV": -1.7}}, "shares_within_0.3_eV_of_the_valence_band_top_percent": {"O 2p": 43, "N 2p": 21, "Cu 3d": 16, "Ba 5d": 2, "the rest": 18}, "shares_within_0.3_eV_of_the_conduction_band_bottom_percent": {"Cu 3d": 50, "O 2p": 17, "N 2p": 15, "Ba 5d": 1, "the rest": 17}, "shares_of_the_highest_filled_state_percent": {"O 2p": 44, "N 2p": 20, "Cu 3d": 17, "the rest": 19}, "shares_of_the_lowest_empty_state_percent": {"Cu 3d": 53, "N 2p": 15, "O 2p": 13, "Ba 5d": 1, "the rest": 19}, "other_spins_edge_below_the_valence_band_top_eV": 0.18, "other_spins_edge_above_the_conduction_band_bottom_eV": 0.75, "top_and_bottom_have_opposite_spins": false}, "structure": {"cell": {"a": 10.641, "b": 10.69, "c": 11.196}, "sites": [["K", "8f", 0.25, 0.25, 0.25], ["Ba", "4a", 0, 0, 0], ["Cu", "4b", 0, 0, 0.5], ["N", "8g", 0.3088, 0, 0], ["N", "8h", 0, 0.3089, 0], ["N", "8i", 0, 0, 0.2939], ["O", "16m", 0, 0.0998, 0.2351], ["O", "16n", 0.2491, 0, 0.0955], ["O", "16o", 0.1005, 0.2494, 0]], "relaxed_in": "r²SCAN+U (U = 3 eV on Cu)", "starting_structure": "a measured one from the Crystallography Open Database"}, "ground_state": {"method": "r²SCAN+U", "program": "our DFT code", "energy_above_hull_meV_per_atom": 156, "magnetic_order": "ferromagnetic", "kind_of_order_is_decided_in_this_method": false}, "notes_on_the_results": {"notes": ["The highest energy at which K 3p holds most of the states is −13.36 eV, and the next band begins 0.60 eV above that. The highest energy at which Ba 5p holds most of the states is −10.81 eV, and the next band begins 0.15 eV above that.", "The remaining notes are on the crystal's structure and ground state.", "The magnetic order is undecided, since the lowest states are too close to rank with confidence. The spins lie 7.5 Å or more apart and hardly couple, so they would be paramagnetic at all but the lowest temperatures.", "The gap depends on the order: in r²SCAN+U and on the same k-points, another state, with opposed spins and no net moment, has a gap that is 0.07 eV wider.", "The electrons with a U may settle in several states, and this is the lowest that a search found in this cell."]}, "run_times": {"this_property": ["Our DFT code, r²SCAN+U single point with density of states, 2 runs (22 atoms, 5×5×5 k-mesh, 10×10×10 k-mesh for the density of states, spin-polarised): 69 to 77 s each on 16 vCPUs (AMD EPYC).", "Of these, the runs added for the analysis of the shells (methods run: r²SCAN+U) used 18 vCPU-minutes.", "Of these, the runs added for the analysis of the band edges (methods run: r²SCAN+U) used 21 vCPU-minutes.", "A calculation may also rest on runs that weren't added for it."]}}